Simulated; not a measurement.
{"formula": "Y4Rh2CuGa", "space_group": "P4/mmm", "property": "orbital make-up of the electronic states", "method": {"name": "r²SCAN, with Löwdin's projections of the states", "program": "our DFT code", "known_error": "In our tests on 61 crystals, our DFT code and VASP agreed within 0.05 eV on a centre and 1 point on a share nine times in ten, but another choice of orbitals often changes a share by 10 to 60% of itself, and typically moves a centre by 0.1 eV, or by 0.3 for an early metal's d and 0.7 for a metal's p."}, "notes": ["Our DFT code projects the states on free atoms' orbitals, made orthogonal by Löwdin's method, and our own script averages over energy, so counts and shares are approximate.", "A shell's centre is the mean energy of the middle 80% of its filled states, over all its element's atoms, and its marks are the means around their 10% and 90% points. Its count includes its share of the bonds, so a formally empty shell has one too.", "Energies are from the Fermi level, and states are counted down to −12 eV, or −17 for Y 4d, Ga 4s and Ga 4p. A shell may have gaps between its marks, so its centre is a mean and needn't be a level. Weight in a distant band can pull a mark far out, and the centre too.", "Densities of states are of both spins, and are converged to about 5%, except beside narrow peaks and in dips. Those at the Fermi level are averaged over about 0.1 eV, so beside a steep edge they take in its tail.", "The rest of the states lies in shells that aren't named, such as most elements' outer s, or in no orbital, as between the atoms. Most metals' empty p shells aren't projected on, so their neighbours' counts and shares take in part of that weight.", "The d shell of Y is wide enough to take in part of the neighbours' states, so its weight in the filled states and at the Fermi level can be too high."], "structure": {"cell": {"a": 4.895, "c": 6.97}, "sites": [["Y", "4i", 0, 0.5, 0.2548], ["Rh", "1a", 0, 0, 0], ["Rh", "1d", 0.5, 0.5, 0.5], ["Cu", "1b", 0, 0, 0.5], ["Ga", "1c", 0.5, 0.5, 0]], "relaxed_in": "r²SCAN", "starting_structure": "a calculated one from the Open Quantum Materials Database"}, "values": {"filled_shells": {"Y 4d": {"electrons_per_atom": 2.1, "centre_eV": -2.22, "lower_mark_eV": -4.3, "upper_mark_eV": -0.4}, "Rh 4d": {"electrons_per_atom": 8.4, "centre_eV": -2.35, "lower_mark_eV": -3.2, "upper_mark_eV": -1.4}, "Cu 3d": {"electrons_per_atom": 9.7, "centre_eV": -3.19, "lower_mark_eV": -3.5, "upper_mark_eV": -2.4}, "Ga 4s": {"electrons_per_atom": 1.2, "centre_eV": -6.54, "lower_mark_eV": -7.3, "upper_mark_eV": -2.6}, "Ga 4p": {"electrons_per_atom": 2.3, "centre_eV": -2.23, "lower_mark_eV": -3.8, "upper_mark_eV": -0.4}}, "states_at_the_fermi_level_per_eV_per_atom": 0.6, "mean_states_per_eV_per_atom_in_ranges_from_the_fermi_level": {"−1.5 to 0 eV": 0.52, "−0.3 to 0 eV": 0.58, "0 to 0.3 eV": 0.59, "0 to 1.5 eV": 0.76}, "shares_at_the_fermi_level_percent": {"Y 4d": 47, "Rh 4d": 19, "Ga 4p": 12, "Cu 3d": 2, "Ga 4s": 1, "the rest": 19}, "states_at_the_fermi_level_per_eV_per_atom_of_its_element": {"Y 4d": 0.57, "Rh 4d": 0.45, "Cu 3d": 0.1, "Ga 4s": 0.045, "Ga 4p": 0.58}}, "ground_state": {"method": "r²SCAN", "program": "our DFT code", "energy_above_hull_meV_per_atom": 68, "magnetic_order": "none"}, "notes_on_the_results": {"notes": ["Within 1.5 eV of the Fermi level the density of states, per eV and atom and averaged over about 0.1 eV, is highest (1.14) at +1.25 eV. Within 1.5 eV of the Fermi level it is lowest (0.41) at −0.95 eV."]}, "run_times": {"this_property": ["Our DFT code, r²SCAN single point with density of states (8 atoms, 245 k-points, 1,960-point k-mesh for the density of states): 14 s on 16 vCPUs (AMD EPYC)."]}}